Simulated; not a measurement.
{"formula": "Fe3SnGe2", "space_group": "P6/mmm", "property": "optical response and colour of a metal", "method": {"name": "r²SCAN", "program": "dft", "known_error": "In our tests on 21 metals, its reflectance near 633 nm missed the measured one by 4 percentage points in the median, but by 19 to 28 in copper, TiN and AuAl₂, and in an earlier test by 38 in VN."}, "notes": ["The spectrum is that of independent particles, without local fields or spin–orbit coupling. The free electrons' damping isn't calculated, but taken as 0.1 eV. The transitions between bands are smeared by 0.1 eV, and their lifetimes, which would smooth peaks and dips, are left out.", "A reflectance is a flat surface's at normal incidence, and the colour is that of its mirror reflection in daylight. They and ε are means over polarisations. The film is free-standing and has that mean ε, and the sunlight is AM1.5G. The sphere is far smaller than the wavelength, and a value for a range is a mean over photon energy.", "These are the figures of the magnetic order that is given, and can change much with that order. The plasma energy and colour can be far off if the moments are false.", "The lowest plasmon is taken as the first energy at which ε₁ rises through zero with an ε₂ under 2, or under 5 if that zero is sharp. The strongest peak of energy loss can lie far higher. Over 8 eV ε₁ often grazes zero, so the plasmon can be many eV wide, and another zero could have counted. Its energy hasn't been tested against measurement.", "The remaining notes are on the crystal's structure and ground state.", "r²SCAN puts the magnetic metals Cr, Fe and Co too low in energy beside many of their compounds, so one that has been made can seem unstable, most of all where that element is among its competing phases. r²SCAN puts grey tin, the reference for Sn, about 0.1 eV per atom too far below white tin, the metal (against the real difference in Mehl et al., arXiv:2010.07168). So a metal's formation energy can be about 0.1 eV too high for each Sn atom, as our fit to measured intermetallics also finds, with a wide scatter. That changes its energy above the hull only where elemental Sn is a competing phase.", "r²SCAN can give a metal moments that are too large, or that the real one lacks, and can choose the wrong order."], "values": {"unscreened_plasma_energy_of_free_electrons_eV": 2.35, "least_unscreened_plasma_energy_over_polarisations_eV": 1.96, "polarisation_of_plasmon_and_onset": "across c", "lowest_plasmon_eV": 17.5, "interband_onset_eV": null, "reflectance_percent": {"450 nm": 48, "550 nm": 49, "633 nm": 52, "650 nm": 53}, "permittivity_at_633_nm": {"ε1": 0.25, "ε2": 19}, "interband_ε2": {"0.5 eV": 71, "0.75 eV": 52, "1 eV": 34, "1.25 eV": 33, "1.5 eV": 27, "2 eV": 18, "3 eV": 14, "5 eV": 12}, "colour_CIELAB": {"L*": 76, "a*": 1, "b*": 1, "C*": 1}, "sunlight_absorbed_by_an_opaque_piece_percent": 45, "daylight_through_a_10_nm_film_percent": 26, "width_of_hyperbolic_range_eV": 0.0, "absorption_of_a_small_sphere_in_water_um2_per_um3": {"400 to 700 nm": 14, "700 to 1350 nm": 5.0}, "mean_interband_ε2_from_800_to_2500_nm": 41}, "structure": {"cell": {"a": 5.203, "c": 4.011}, "sites": [["Fe", "3f", 0.5, 0, 0], ["Sn", "1a", 0, 0, 0], ["Ge", "2d", "1/3", "2/3", 0.5]], "relaxed_in": "r²SCAN", "starting_structure": "a calculated one from the Open Quantum Materials Database"}, "ground_state": {"method": "r²SCAN", "program": "dft", "energy_above_hull_meV_per_atom": 95, "magnetic_order": "antiferromagnetic"}, "notes_on_the_results": {"notes": ["The free electrons' plasma energy is 2.35 eV (2.5 across c and 2.0 along c). The plasmon is given for light polarised across c, where the crystal conducts best. That polarisation's ε₁ first rises through zero at 0.29 eV, but with an ε₂ of 90 that is too damped to count as a plasmon. The lowest zero that is sharp, or has little loss, is the plasmon at 17.50 eV.", "Up to 8 eV, the mean ε₂ of the transitions between bands has a local peak of 15 at 4.5 eV. For light polarised across c, the ε₂ of the transitions between bands is already over 1 at 0.3 eV, the lowest energy that is looked at, so no onset is given. A clear window, in which it stays under 1 just above the plasmon, is looked for only where the plasmon lies under 5 eV.", "At 633 nm, by axis, ε is 2.2 + 16i across c and −3.6 + 26i along c. Depending on the polarisation, it reflects 48% across c and 60% along c, a contrast of 13 points by the unrounded values.", "The absorption of a small sphere of it in water has no strong, clear peak between 0.5 and 5 eV, but rises to 45 μm² per μm³ by 5 eV. The sphere's plasmon needs ε₁ near −3.5 and a small ε₂.", "From 1.83 eV to 3.27 eV, ε₁ is negative for one polarisation and positive for another, and that is the widest of several such stretches. But to count as hyperbolic it has to be larger in size than ε₂ in both, and no such range is 0.05 eV wide. Within that stretch it comes nearest at 2.63 eV, where ε is 5.5 + 16i across c and −5.5 + 15i along c."]}, "run_times": {"this_property": ["r²SCAN single point with independent-particle optics (12 atoms, 600 k-points, 87 empty bands, spin-polarised): 42 min on 16 vCPUs (AMD EPYC)."]}}